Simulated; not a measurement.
{"formula": "Ta3C2", "space_group": "R-3m", "property": "optical response and colour of a metal", "method": {"name": "r²SCAN", "program": "dft", "known_error": "In our tests on 21 metals, its reflectance near 633 nm missed the measured one by 4 percentage points in the median, but by 19 to 28 in copper, TiN and AuAl₂, and in an earlier test by 38 in VN."}, "notes": ["The spectrum is that of independent particles, without local fields or spin–orbit coupling. The free electrons' damping isn't calculated, but taken as 0.1 eV. The transitions between bands are smeared by 0.1 eV, and their lifetimes, which would smooth peaks and dips, are left out.", "A reflectance is a flat surface's at normal incidence, and the colour is that of its mirror reflection in daylight. They and ε are means over polarisations. The film is free-standing and has that mean ε, and the sunlight is AM1.5G. The sphere is far smaller than the wavelength, and a value for a range is a mean over photon energy.", "The lowest plasmon is taken as the first energy at which ε₁ rises through zero with an ε₂ under 2, or under 5 if that zero is sharp. The strongest peak of energy loss can lie far higher. Over 8 eV ε₁ often grazes zero, so the plasmon can be many eV wide, and another zero could have counted. Its energy hasn't been tested against measurement."], "values": {"unscreened_plasma_energy_of_free_electrons_eV": 5.31, "least_unscreened_plasma_energy_over_polarisations_eV": 4.57, "polarisation_of_plasmon_and_onset": "along c", "lowest_plasmon_eV": 22.83, "interband_onset_eV": null, "reflectance_percent": {"450 nm": 50, "550 nm": 53, "633 nm": 56, "650 nm": 55}, "permittivity_at_633_nm": {"ε1": 0.95, "ε2": 24}, "interband_ε2": {"0.5 eV": 51, "0.75 eV": 38, "1 eV": 28, "1.25 eV": 21, "1.5 eV": 21, "2 eV": 23, "3 eV": 15, "5 eV": 11}, "colour_CIELAB": {"L*": 78, "a*": 1, "b*": 3, "C*": 4}, "sunlight_absorbed_by_an_opaque_piece_percent": 42, "daylight_through_a_10_nm_film_percent": 22, "width_of_hyperbolic_range_eV": 0.0, "absorption_of_a_small_sphere_in_water_um2_per_um3": {"400 to 700 nm": 14, "700 to 1350 nm": 5.6}, "mean_interband_ε2_from_800_to_2500_nm": 30}, "structure": {"cell": {"a": 3.134, "c": 22.418}, "sites": [["Ta", "3a", 0, 0, 0], ["Ta", "6c", 0, 0, 0.2207], ["C", "6c", 0, 0, 0.3919]], "relaxed_in": "r²SCAN", "starting_structure": "a calculated one from the Alexandria database"}, "ground_state": {"method": "r²SCAN", "program": "dft", "energy_above_hull_meV_per_atom": 3, "magnetic_order": "none"}, "notes_on_the_results": {"notes": ["The free electrons' plasma energy is 5.31 eV (4.6 across c and 6.6 along c). The plasmon is given for light polarised along c, where the crystal conducts best. That polarisation's ε₁ first rises through zero at 1.61 eV, but with an ε₂ of 17 that is too damped to count as a plasmon. The lowest zero that is sharp, or has little loss, is the plasmon at 22.83 eV.", "Up to 8 eV, the mean ε₂ of the transitions between bands has a local peak of 52 at 0.5 eV. For light polarised along c, the ε₂ of the transitions between bands is already over 1 at 0.3 eV, the lowest energy that is looked at, so no onset is given. A clear window, in which it stays under 1 just above the plasmon, is looked for only where the plasmon lies under 5 eV.", "At 633 nm, depending on the polarisation, it reflects 57% across c and 54% along c, a contrast of 3 points.", "The absorption of a small sphere of it in water has no strong, clear peak between 0.5 and 5 eV, but rises to 42 μm² per μm³ by 5 eV. The sphere's plasmon needs ε₁ near −3.5 and a small ε₂.", "From 2.16 eV to 3.30 eV, ε₁ is negative for one polarisation and positive for another, and that is the widest of several such stretches. But to count as hyperbolic it has to be larger in size than ε₂ in both, and no such range is 0.05 eV wide. Within that stretch it comes nearest at 2.43 eV, where ε is 1.9 + 18i across c and −1.7 + 17i along c."]}, "run_times": {"this_property": ["r²SCAN single point with independent-particle optics (5 atoms, 968 k-points, 36 empty bands): 1.9 min on 4 vCPUs (AMD EPYC)."]}}